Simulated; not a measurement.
{"subject": "Segregation of Cl to the coincidence interface of Rh(111) with Ta-terminated WC-type TaN(0001)", "series": ["Guests at the coincidence interface of Rh(111) with Ta-terminated WC-type TaN(0001), in which the guest changes", "Cl at the interfaces of Rh (fcc), in which the other material or the faces that meet changes"], "method": "Plane-wave PAW r²SCAN, at a cutoff of 510 eV, with no spin–orbit coupling, zero-point energy or entropy. The periodic cell has 187 sites and one guest for every 1.00 nm² of the interface, 10.7 Å from its images. Its size is fixed, and its second interface, whose atoms are held, is 13.3 Å away across the Rh. The learned potential PET-MAD proposed forms at the interface from 72 starts. r²SCAN relaxed 8 of those forms, mostly the likeliest to be lowest. The perfect crystal, in a cell of 108 sites, was searched likewise. The starts had the guest both on sites and in holes, and an atom that it replaces goes to the perfect crystal. A guest beside a vacancy wasn't tried, and a large one may lie lower there. Nor was it tried on the sites of the TaN or inside that, where it may lie lower. Relaxations ran to 0.015 eV/Å, looser than the program's default, on 4 k-points with a Gaussian smearing of 0.25 eV. Each energy is a single point on 25 k-points, at a smearing of 0.15 eV, with a search for lower electronic states, extrapolated to no smearing. In those the program solves a few k-points and interpolates to the rest, which isn't its default, and the search's trials take a coarser mesh. The other cells' meshes are about as dense. The other methods are such single points on r²SCAN's lowest structures, scaled to their own volume of Rh: PBEsol (480 eV, lengths × 0.9943) and RPBE (480 eV, lengths × 1.0142). Neighbours are an element's atoms up to 1.25 times as far as its nearest. A segregation energy is a form's energy less that of the guest's lowest form in the perfect crystal, so a negative one means that the interface binds it. Whether the guest would dissolve or precipitate isn't tested.", "known_errors": "In our tests on 6 cases at interfaces, twice the area moved the lowest segregation energy by 0.04 eV on average (8% of the mean size, and at most 0.11 eV), and the change in the work of separation by 0.07 eV on average (8% of the mean size, and at most 0.18 eV). Harder searches on other potentials found a form over 0.05 eV lower, in the bulk or at the interface, in none of 20 random cases, and on the faces in 4 of 20. None of those tests had a compound wire or SiO2. ", "lab_check": "Too few measurements could be compared to pass or fail our segregation energies at interfaces. Against the only one, a loosely measured enthalpy at Al's interface with Al₂O₃, r²SCAN bound the guest too weakly, by 57% of the measured size.", "clean_interface": {"method": "r²SCAN", "surface_cells_of_wire_and_partner": [16, 13], "angle_between_their_shortest_lattice_vectors_deg": 13.9, "wire_strain_percent": 0, "partner_principal_strains_percent": [1.5, 1.5], "wire_thickness_A": 13.3, "partner_thickness_A": 10.9, "wire_atoms_in_a_full_layer": 16, "wire_atoms_added_at_the_interface": 0, "wires_outer_layers": [{"atoms": 16, "spacing_from_the_partners_first_layer_A": 2.23}], "pairs_across_the_interface": {"Rh-N": {"shortest_A": 3.6}, "Rh-Ta": {"shortest_A": 2.46, "within_3.74_A": {"pairs_per_nm2": 54.0, "mean_A": 2.97}}}, "work_of_separation_J_m2": 5.8, "work_of_parting_one_layer_within_the_wire_J_m2": 3.48, "found_by": "learned potentials' searches over translations and the number of the wire's atoms, with the lowest forms relaxed in r²SCAN. The orientation and termination were chosen, and the interface was kept sharp."}, "in_the_perfect_crystal": [{"form": "in place of Rh", "r²SCAN": {"site_without_the_guest": {"neighbours": "12 Rh at a mean 2.69 Å", "Voronoi_volume_A3": 13.7}, "guest_off_that_site_A": 0.48, "guest_to_neighbours_A": {"Rh": [2.37, 2.37, 2.41, 2.73, 2.73, 2.77, 2.78, 2.82, 2.83]}, "guest_Voronoi_volume_A3": 14.3, "largest_move_of_the_host_A": 0.08, "guest_Bader_charge_e": -0.4}}], "at_the_interface": [{"form": "in place of Rh, 3.4 Å from the plane", "such_places_per_nm2": 3.0, "r²SCAN": {"site_without_the_guest": {"neighbours": "12 Rh at a mean 2.71 Å", "Voronoi_volume_A3": 14.0}, "guest_off_that_site_A": 0.45, "guest_to_neighbours_A": {"Rh": [2.39, 2.4, 2.43, 2.72, 2.82, 2.85, 2.89, 2.92, 2.95, 2.96]}, "guest_Voronoi_volume_A3": 14.8, "largest_move_of_the_host_A": 0.13, "guest_Bader_charge_e": -0.43, "segregation_energy_eV": -0.68}}, {"form": "in place of Rh, 3.3 Å from the plane", "such_places_per_nm2": 3.0, "r²SCAN": {"site_without_the_guest": {"neighbours": "12 Rh at a mean 2.71 Å", "Voronoi_volume_A3": 14.1}, "guest_off_that_site_A": 0.5, "guest_to_neighbours_A": {"Rh": [2.41, 2.42, 2.48, 2.71, 2.78, 2.82, 2.83, 2.92, 2.94]}, "guest_Voronoi_volume_A3": 15.0, "largest_move_of_the_host_A": 0.17, "guest_Bader_charge_e": -0.45, "segregation_energy_eV": -0.6}}, {"form": "in place of Rh, 3.4 Å from the plane (the tightest site)", "such_places_per_nm2": 3.0, "r²SCAN": {"site_without_the_guest": {"neighbours": "12 Rh at a mean 2.69 Å", "Voronoi_volume_A3": 13.7}, "guest_off_that_site_A": 0.42, "guest_to_neighbours_A": {"Rh": [2.4, 2.4, 2.42, 2.7, 2.76, 2.83, 2.84, 2.87, 2.88, 2.92]}, "guest_Voronoi_volume_A3": 14.4, "largest_move_of_the_host_A": 0.27, "guest_Bader_charge_e": -0.44, "segregation_energy_eV": -0.58}}, {"form": "in place of Rh, 3.4 Å from the plane", "such_places_per_nm2": 3.0, "r²SCAN": {"site_without_the_guest": {"neighbours": "12 Rh at a mean 2.71 Å", "Voronoi_volume_A3": 14.0}, "guest_off_that_site_A": 0.4, "guest_to_neighbours_A": {"Rh": [2.38, 2.46, 2.56, 2.65, 2.66, 2.81, 2.88, 2.93, 2.96]}, "guest_Voronoi_volume_A3": 14.8, "largest_move_of_the_host_A": 0.15, "guest_Bader_charge_e": -0.44, "segregation_energy_eV": -0.56}}, {"form": "in place of Rh, 3.4 Å from the plane", "such_places_per_nm2": 3.0, "r²SCAN": {"site_without_the_guest": {"neighbours": "12 Rh at a mean 2.70 Å", "Voronoi_volume_A3": 13.9}, "guest_off_that_site_A": 0.51, "guest_to_neighbours_A": {"Rh": [2.35, 2.41, 2.45, 2.7, 2.78, 2.82, 2.83, 2.91, 2.91]}, "guest_Voronoi_volume_A3": 14.5, "largest_move_of_the_host_A": 0.2, "guest_Bader_charge_e": -0.44, "segregation_energy_eV": -0.56}}, {"form": "in place of Rh, 1.3 Å from the plane", "such_places_per_nm2": 3.0, "r²SCAN": {"site_without_the_guest": {"neighbours": "1 Ta at a mean 2.46 Å and 9 Rh at a mean 2.67 Å", "Voronoi_volume_A3": 14.2}, "guest_off_that_site_A": 0.41, "guest_to_neighbours_A": {"Rh": [2.45, 2.48, 2.5, 2.56, 2.61, 2.75, 2.97, 3.01, 3.03], "Ta": [2.45]}, "guest_Voronoi_volume_A3": 14.4, "largest_move_of_the_host_A": 0.16, "guest_Bader_charge_e": -0.56, "segregation_energy_eV": -0.44}}, {"form": "in place of Rh, 1.1 Å from the plane (the roomiest site)", "such_places_per_nm2": 3.0, "r²SCAN": {"site_without_the_guest": {"neighbours": "2 Ta at a mean 2.77 Å and 9 Rh at a mean 2.71 Å", "Voronoi_volume_A3": 14.5}, "guest_off_that_site_A": 0.59, "guest_to_neighbours_A": {"Rh": [2.31, 2.38, 2.63, 2.68, 2.87], "Ta": [2.44, 2.73]}, "guest_Voronoi_volume_A3": 14.5, "largest_move_of_the_host_A": 0.36, "guest_Bader_charge_e": -0.6, "segregation_energy_eV": -0.37}}], "lowest_form": {"segregation_energy_eV": {"r²SCAN": -0.68, "PBEsol": -0.58, "RPBE": -0.64}, "agreement": "The methods agree on the sign. In r²SCAN, PBEsol and RPBE the interface binds the guest. They span 0.10 eV, or 15% of the largest."}, "cohesion": {"method": "The cell is parted between its two materials by 13 Å of vacuum, with a dipole correction, and relaxed. The change in the work of separation is the guest's energy on the faces less that in its lowest form at the interface (Rice and Wang's measure), so a positive one strengthens it and a negative one embrittles it. This is ideal brittle parting, with no plasticity, and it matters only as far as the guest gathers there. r²SCAN relaxed 6 of the potential's forms on the faces. The two materials stay joined at the cell's second interface.", "lab_check": "This sort missed its lab check, of the sign of a guest's effect on adhesion. With the guest in the lowest form that counted on either face, r²SCAN (in some cases r²SCAN+rVV10) had the right sign in 12 of 13 cases where it lowers a measured adhesion, and in 6 of 11 where it raises one (3 of 11 before we found values on oxides' faces unsound, and stopped counting them). With the guest kept on the wire's face those were 9 of 13 and 9 of 11. Most of the measurements are loose, and a bare face can be far more reactive than a real one.", "doubts": ["Some of these results are doubtful; see the notes after them."], "with_the_guest_on_the_face_of_the_wire": {"form": "added, 1.9 Å beyond the outermost plane of the face of Rh", "r²SCAN": {"guest_to_neighbours_A": {"Rh": [2.43, 2.43, 2.44]}, "largest_move_of_the_host_A": 0.06, "guest_Bader_charge_e": -0.42, "change_in_work_function_eV": -0.01, "segregation_energy_eV": -5.01}, "change_in_work_of_separation_eV_per_guest": {"r²SCAN": -4.32, "PBEsol": -4.34, "RPBE": -4.11}}, "with_the_guest_on_the_face_of_the_other_material": {"form": "added, 1.8 Å beyond the outermost plane of the face of TaN", "r²SCAN": {"guest_to_neighbours_A": {"Ta": [2.53, 2.53, 2.53], "N": [3.21]}, "largest_move_of_the_host_A": 0.08, "guest_Bader_charge_e": -0.71, "change_in_work_function_eV": -0.18}}, "notes_on_the_results": {"doubts": ["In r²SCAN, on the faces, the cell without the guest is magnetic, which may be an artefact.", "The clean Rh parts more easily within itself, so this isn't where the joint would break, and its own atoms may also gain by staying on the other face."]}}, "structure": {"about": "The lowest form at the interface, relaxed in r²SCAN, in Å, from the guest outwards. The interface is normal to z.", "cell": [[10.749, 0.0, 0.0], [-5.375, 9.309, 0.0], [-5.375, 3.103, 24.189]], "atoms": "Cl 0.00 0.00 0.00; Rh -0.90 2.22 0.13; Rh -2.38 -0.26 0.08; Rh -0.90 0.60 -2.18; Rh -0.92 -2.56 0.05; Rh -0.99 -1.02 2.43; Rh 0.46 -1.77 -2.18; Rh 1.84 2.23 0.04; Rh 1.82 0.61 -2.20; Rh 1.67 -0.81 2.30; Rh 0.56 1.55 2.46; Rh 1.78 -2.50 0.05; Rh 3.10 -0.15 -0.03; Rh -2.18 1.27 2.38; Rh -2.24 -1.76 -2.13; Rh 0.45 2.91 -2.12; Rh 0.43 -3.24 2.33; Rh 3.18 1.44 2.13; Rh -3.58 2.12 0.04; Rh 3.12 -1.73 -2.15; Rh -3.60 0.59 -2.16; Rh -2.24 2.92 -2.13; Rh -3.61 -2.57 0.05; Rh -0.89 -0.96 -4.31; Rh -3.71 -1.08 2.32; Rh 0.44 4.49 0.10; Rh -0.91 3.71 2.47; Ta -0.10 0.34 4.56; Rh 0.45 1.36 -4.35; Rh -2.22 -3.32 2.35; Rh -0.88 -4.08 -2.15; Rh 1.81 -0.98 -4.34; Rh 3.15 2.92 -2.17; Rh 1.83 3.81 2.36; Rh 4.31 -0.96 2.18; Rh 1.82 -4.07 -2.14; Rh -4.96 -0.24 -0.01; Rh -2.25 4.46 0.10; Rh 4.48 0.59 -2.19; Rh -2.22 1.38 -4.33; Rh 3.00 -3.32 2.36; Rh 4.43 -2.52 0.05; Ta -0.90 -2.51 4.55; Ta 2.08 -1.82 4.51; Ta 2.77 1.03 4.53; Ta -2.95 -0.29 4.55; Rh 0.46 -3.32 -4.31; Rh -4.91 1.25 2.16; Rh -3.53 3.53 2.37; Rh 3.14 1.36 -4.37; Ta 0.72 3.19 4.59; Ta -2.15 2.57 4.58; Rh -3.57 -0.95 -4.32; Rh -0.89 3.69 -4.35; Rh -2.25 -3.30 -4.30; Rh 1.77 3.68 -4.34; Rh -4.91 2.92 -2.16; N 0.36 -1.32 6.00; Rh 3.16 -3.31 -4.34; Rh 4.50 -0.97 -4.35; N 1.17 1.54 6.03; N -1.71 0.86 6.04; Rh 4.48 -4.08 -2.12; Rh 5.82 -1.76 -2.16; Rh 0.49 -0.23 -6.51; Rh -6.23 2.15 -0.02; Rh -4.90 4.49 0.04; Rh -4.92 1.38 -4.35; Rh -3.57 3.69 -4.34; Ta -3.76 -3.26 4.54; Ta 4.98 -1.08 4.53; N -2.54 -2.02 6.00; N 3.27 -0.61 6.00; Rh -2.23 -0.13 -6.49; Rh 5.64 -3.27 2.37; Rh -0.88 2.14 -6.55; Rh -0.89 -2.51 -6.43; Ta -5.04 1.88 4.53; Rh 1.79 2.10 -6.54; N -0.89 3.70 6.06; Rh 1.85 -2.55 -6.50; Rh 3.17 -0.21 -6.55; Ta 4.13 -3.95 4.58; N 2.43 -3.47 6.03; Ta -0.06 0.35 7.43; Rh -6.14 3.65 2.30; N -4.60 0.15 6.00; N -3.79 3.01 6.03; Ta -4.18 4.70 4.54; Rh -3.61 2.17 -6.54; Ta -0.89 -2.51 7.42; Ta 2.01 -1.79 7.42; Rh 5.83 -3.30 -4.33; Ta -2.95 -0.35 7.43; Ta 2.83 1.07 7.42; Rh 0.40 -4.84 -6.50; Ta -2.13 2.51 7.44; Ta 0.76 3.22 7.44; Rh 4.45 2.13 -6.54; Rh 4.53 -2.50 -6.54; Rh -6.28 3.68 -4.34; N 5.34 -2.74 6.03; Rh 7.16 -4.09 -2.13; Rh 3.14 -4.85 -6.55; Rh 5.84 -0.15 -6.54; Rh -7.56 4.48 0.06; Rh -0.75 0.60 -8.76; Rh 0.48 -1.86 -8.62; Ta -3.78 -3.22 7.43; N 0.36 -1.32 8.86; Rh 1.84 0.42 -8.83; Rh -2.13 -1.64 -8.62; N -1.71 0.84 8.87; N 1.18 1.54 8.87; Ta -5.03 1.80 7.42; Ta -1.30 5.38 7.44; N -6.70 2.27 6.00; Rh 0.42 2.96 -8.82; Ta -7.15 3.92 4.54; N -2.54 -2.02 8.87; N 3.25 -0.60 8.86; Ta -5.84 -1.07 7.42; Rh -3.51 0.72 -8.82; Rh -2.19 2.93 -8.82; Rh -1.02 -4.02 -8.62; Rh 3.22 -1.85 -8.82; N -0.89 3.70 8.87; Ta -4.20 4.66 7.43; Rh 3.00 2.91 -8.82; N 2.42 -3.46 8.86; N -5.86 5.13 6.00; Rh 1.74 -4.18 -8.76; Rh 4.49 0.59 -8.89; N -4.61 0.13 8.87; Rh 7.19 -2.46 -6.50; Rh 5.82 -4.83 -6.55; N -3.79 2.99 8.87; Ta -0.06 0.35 10.30; Rh -5.09 2.98 -8.83; Ta -0.89 -2.51 10.30; Ta 2.01 -1.80 10.30; N 5.32 -2.73 8.87; Rh 4.47 -4.10 -8.82; Ta -2.95 -0.35 10.31; Ta 2.83 1.06 10.31; Rh 5.97 -1.61 -8.83; Ta -2.13 2.51 10.30; Ta 0.76 3.22 10.30; Ta -7.10 3.94 7.43; Ta 0.33 -1.23 -10.99; Ta -1.79 0.81 -11.00; Ta 1.20 1.59 -11.00; N -6.68 2.26 8.87; Ta -3.78 -3.22 10.30; Ta 3.23 -0.54 -11.02; N -8.76 4.41 6.04; Ta -5.03 1.79 10.31; Ta -1.30 5.37 10.30; Rh 8.46 -4.86 -6.50; Ta 2.43 -3.39 -11.00; Ta -0.39 -4.21 -10.99; N -5.85 5.13 8.86; N 0.36 -1.32 11.72; N -1.71 0.85 11.70; N 1.16 1.53 11.70; Ta -5.84 -1.07 10.31; Rh 7.10 -3.95 -8.76; Ta 4.13 2.24 -11.02; Ta -3.76 2.94 -11.00; Ta -4.20 4.66 10.30; N -2.54 -2.02 11.72; N 3.27 -0.62 11.73; N -0.89 3.70 11.68; Ta 5.27 -2.75 -11.00; Ta 6.09 0.08 -11.02; N -4.60 0.14 11.73; N -3.79 3.01 11.70; Ta -7.10 3.93 10.30; Ta 4.49 -5.61 -11.02; N -5.41 -2.76 11.70; N -8.74 4.42 8.87; N -2.94 5.83 11.70; N -6.70 2.26 11.73; Ta 8.14 -2.09 -10.99; N -5.86 5.13 11.72; Ta 7.44 -4.94 -11.00; N -8.76 4.41 11.70"}, "run_times": ["relaxations with the learned potential PET-MAD, which propose the guest's sites, 3 runs (108 to 187 atoms): 111 to 434 s each on 16 vCPUs (AMD EPYC).", "r²SCAN relaxation, 4 runs (108 to 109 atoms): 135 to 368 s each on 8 vCPUs (AMD EPYC, Intel Xeon).", "r²SCAN single point, with a search for lower electronic states, in the DFT code, 5 runs (108 to 188 atoms): 35 to 142 s each on one H200.", "r²SCAN single point, with a search for lower electronic states, in the DFT code, 8 runs (108 to 187 atoms): 460 to 4,720 s each on 16 vCPUs (AMD EPYC, Intel Xeon).", "PBEsol stresses of the perfect crystal, for its lattice, in the DFT code (1 atoms): 6 s on 16 vCPUs (AMD EPYC).", "PBEsol single point, with a search for lower electronic states, in the DFT code (108 atoms): 375 s on 16 vCPUs (AMD EPYC).", "PBEsol single point, with a search for lower electronic states, in the DFT code (108 atoms): 25 s on one H100.", "RPBE stresses of the perfect crystal, for its lattice, in the DFT code (1 atoms): 5 s on 16 vCPUs (AMD EPYC).", "RPBE single point, with a search for lower electronic states, in the DFT code (108 atoms): 384 s on 16 vCPUs (AMD EPYC).", "RPBE single point, with a search for lower electronic states, in the DFT code, 6 runs (108 to 188 atoms): 24 to 68 s each on one H200.", "r²SCAN relaxation, 6 runs (187 to 188 atoms): 17 to 93 s each on one H200.", "r²SCAN relaxation, 9 runs (187 to 188 atoms): 528 to 1,305 s each on 16 vCPUs (AMD EPYC, Intel Xeon).", "PBEsol single point, with a search for lower electronic states, in the DFT code, 5 runs (187 to 188 atoms): 42 to 46 s each on one H200.", "r²SCAN relaxation, 3 runs (187 to 188 atoms): 2,116 to 4,241 s each on 32 vCPUs (AMD EPYC, Intel Xeon).", "r²SCAN single point, with a search for lower electronic states, in the DFT code (188 atoms): 9,731 s on 32 vCPUs (Intel Xeon).", "PBEsol single point, with a search for lower electronic states, in the DFT code (188 atoms): 1,455 s on 32 vCPUs (Intel Xeon).", "RPBE single point, with a search for lower electronic states, in the DFT code (188 atoms): 92 s on one H100."]}